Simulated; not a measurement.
{"formula": "Ta", "space_group": "Im-3m", "property": "relaxed structure and ground state", "method": {"name": "PBE", "program": "dft", "in_general": "The crystal is relaxed with density functional theory in a plane-wave PAW code, using PBE, a GGA functional, with spin. DFT starts from a learned potential's guess (PET-MAD or PET-OMat) where that lies near the starting structure, and from the starting structure too where the guess goes far. A few collinear magnetic orders are tried wherever a moment survives, and the relaxation keeps the starting symmetry unless such an order lowers it. All this is at 0 K, for perfectly ordered crystals, without zero-point energy, spin–orbit coupling, a Hubbard U or long-range dispersion forces."}, "values": {"volume_Å3_per_atom": 18.29, "density_g_per_cm3": 16.43, "formation_energy_eV_per_atom": 0.0, "band_gap_eV": 0.0, "magnetic_order": "none"}, "structure": {"cell": {"a": 3.319}, "sites": [["Ta", "2a", 0, 0, 0]], "relaxed_in": "PBE", "starting_structure": "a measured one from the Crystallography Open Database", "before_relaxation": {"space_group": "Im-3m", "cell": {"a": 3.303}, "sites": [["Ta", "2a", 0, 0, 0]]}}, "measured": ["Measured at an unlisted temperature: a = 3.303 Å (Mueller, Scripta Metallurgica, 1977; COD 1541266). The relaxed volume is 1.5% larger."], "notes_on_the_results": {"notes": ["Relaxed Ta: space group Im-3m, 1 atom in the primitive cell, 18.29 Å³ per atom, 16.43 g/cm³", "Neighbours: Ta has 14 Ta (8 at 2.87 and 6 at 3.32 Å).", "Formation energy: 0.000 eV per atom, from bcc Ta (space group Im-3m).", "Magnetism: no moments. No lower state came from starting with parallel or opposed spins.", "Band gap (PBE): none, so it is a metal. The density of states at the Fermi level, averaged over about 0.1 eV, is 1.32 per eV per atom."]}, "run_times": {"this_calculation": ["PBE single point, 7 runs: from 1 s (1 atom, 8×8×8 k-mesh, spin-polarised) to 4 s (2 atoms, 2,048 k-points, spin-polarised, light settings) on 4 vCPUs (AMD EPYC), summing to 10 s.", "PBE relaxation, 2 runs (1 atom): 4 s (23×23×23 k-mesh, 4 steps) and 5 s (17×17×17 k-mesh, 5 steps) on 4 vCPUs (AMD EPYC).", "PBE single point with band energies (1 atom, 14×14×14 k-mesh, bands at 376 k-points): 1 s on 4 vCPUs (AMD EPYC).", "Together these used 80 vCPU-seconds."]}}